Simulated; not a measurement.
{"formula": "Y5TeSe4", "space_group": "C2/m", "property": "Bader charges", "method": {"name": "r²SCAN+rVV10, with Bader's analysis of the density", "program": "our DFT code", "known_error": "In our tests on over 100 crystals, our DFT code's and VASP's mean charges of an element differed by 0.01 e in the median, and by about 0.3 e at most, in perchlorates, where our DFT code's match a calculation with all the electrons."}, "notes": ["Sites are numbered by element in the order of the structure's list, and are given only where an element's atoms differ by 0.05 e or more.", "A Bader charge is not an oxidation state: in a salt it's usually smaller, and in an alloy it also counts how the atoms share the space.", "Our own script averages the atoms' charges, and gives any maximum of the density on a bond between two like atoms of a non-metal or metalloid to those atoms.", "Electrons between the atoms, as in an electride, count as an atom's unless the density has a maximum there.", "The values leave out spin–orbit coupling."], "values": {"mean_charges_e": {"Y": 1.66, "Te": -1.51, "Se": -1.7}, "charges_of_unlike_sites_e": {"Se1": -1.73, "Se2": -1.67}, "mean_basin_volumes_Å3": {"Y": 16.4, "Te": 38.2, "Se": 31.6}}, "structure": {"cell": {"a": 13.646, "b": 4.109, "c": 10.114, "beta": 119.61}, "sites": [["Y", "2a", 0, 0, 0], ["Y", "4i", 0.2093, 0, 0.8148], ["Y", "4i", 0.3877, 0, 0.6077], ["Te", "2c", 0, 0, 0.5], ["Se", "4i", 0.2041, 0, 0.2942], ["Se", "4i", 0.4055, 0, 0.1066]], "relaxed_in": "r²SCAN+rVV10", "starting_structure": "a calculated one from the Alexandria database"}, "ground_state": {"method": "r²SCAN+rVV10", "program": "our DFT code", "energy_above_hull_meV_per_atom": 33, "magnetic_order": "none"}, "run_times": {"this_property": ["Our DFT code, r²SCAN+rVV10 single point with Bader charges (10 atoms, 400 k-points): 20 s on 16 vCPUs (AMD EPYC)."]}}